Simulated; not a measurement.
{"step": "HCOOH* → CHOH* + O*", "covered_by": "(EtCp)*, 3 in the cell, or 1.7 a nm²", "abbreviations": {"EtCp": "ethylcyclopentadienyl, C7H9"}, "face": "Rh(211)", "about": "Part of a network of reactions for the thermal atomic layer deposition of Rh on itself. The slab was cut from the crystal at rev-vdW-DF2's lattice (a = 3.811 Å), and is 8.4 Å thick, with its lowest 50% of atoms held. It has (111) terraces three atoms wide, between (100) steps. In rev-vdW-DF2's tests of this slab with Cl, CO and an adatom, a finer k-mesh than the energies' moved an energy of adsorption by up to 0.02 eV (1.3%), a wider cell (where the site was the same) by 0.006 eV (0.4%), and more held layers by 0.03 eV (1.7%), where the percentages are of those energies' mean size. The clean slab has no moment in rev-vdW-DF2, but r²SCAN+rVV10 has a magnetic state that is 2 meV an atom lower, which isn't used.", "method": "Plane-wave PAW DFT in our DFT code. rev-vdW-DF2 made the structures and vibrations, from starts that learned potentials proposed, and r²SCAN+rVV10, optB88-vdW and RPBE are single points on those structures. optB88-vdW is close kin to rev-vdW-DF2, so their agreement shows little. RPBE has no dispersion, so it binds large fragments too weakly, to the slab and to each other. A star marks what is adsorbed. Energies are electronic, with no zero-point energy unless they say so. PET-MAD ran with D3 dispersion. The slab is Rh120, with its lowest 60 atoms held, in a cell of 1.78 nm² by 25 Å, with a dipole correction. Its k-mesh is 2×2 shifted for structures and 2×2 shifted for energies, which are extrapolated from a Gaussian smearing of 0.2 eV. Each energy had a search for lower electronic states. rev-vdW-DF2's also tested for a magnet, and the other methods have spin only where it found one. In a bond or a structure the slab's atoms are marked (s) and the layer's (l), and z is from the slab's highest atom under the layer alone. Atoms count as bonded within 1.22 times the sum of their covalent radii plus 0.1 Å, and hollows of different stacking aren't told apart. Wavenumbers are with the slab held still, so by the reduced mass the stretch of a bond to one of its atoms is too low, by up to about half where that atom is much the lighter. The layer is held still too, so the stretch of a heavy atom's bond to one of its light atoms can be several times too low. The layer's copies are spectators, and whatever the equation names is added to them. Every structure has that same count, which stay whole on the slab but are arranged anew, and its energy is taken against the layer alone, as its own search arranged it, which needn't be the lowest way. What is added can squeeze the spectators into the rest of a small cell, which can cost more than on a wide face at this coverage. Only a metal atom that is added, bare or in a complex, may bond to spectators, and not if one of its ligands is their like. Any other bond to one counts as another species, and so as another step. Whether such a layer would form, or last at a process's temperature, isn't tested here. Each reactant and product is at its lowest found, in a cell of its own with the whole layer.", "the_layer_alone_in_rev-vdW-DF2": {"copies_by_their_bonds": {"C to 1 Rh (×5)": 3}}, "search": "The learned potential PET-MAD began 18 scans and 40 guesses with the bonds half made, tried tops in 64 further arrangements of the spectators, and refined the lowest. DFT tried 3 of its lowest paths, and a lower one may exist. Moves between sites, of the spectators too, are taken to be faster than the step.", "known_errors": ["Against 15 barriers of small molecules on Ru, Rh, Ir and NiAl, derived from measurements (three are those of functionals that match molecular beams, one of them RPBE), the mean absolute error was 0.41 eV (46% of the mean size) in rev-vdW-DF2, 0.50 (55%) in r²SCAN+rVV10, 0.35 (39%) in optB88-vdW and 0.16 (18%) in RPBE. On average rev-vdW-DF2 put the 7 from the gas 0.56 eV (77%) too low, the 5 splittings on the surface 0.29 eV (31%) too low and the 3 recombinations 0.28 eV (22%) too high. In rev-vdW-DF2, 29 differences between them of over 0.2 eV (0.87 on average) were 58% off, and 86% had the right sign. So rev-vdW-DF2 missed our pass mark (0.2 eV and 25%, with differences under 50% off and 85% right in sign). RPBE met it. Trends between faces are barely tested. No measured case had a halogen, a precursor or a large ligand, or was on Mo or a silicide.", "That check is of clean faces. Among spectators only two values were checked, water's binding among O on Ru and CO's barrier to burning among O on Rh (with 0.44 of a layer, against the measured 0.5), and the mean absolute error was 0.18 eV (20% of the mean size) in rev-vdW-DF2, 0.33 (37%) in r²SCAN+rVV10, 0.18 (21%) in optB88-vdW and 0.27 (30%) in RPBE. These are too few for a pass.", "A lower arrangement may exist. A fragment that is no step's reactant has seldom had such a start.", "Of 161 random states and tops on covered faces, a search twice as long from another seed found one lower by over 0.1 eV for 29 (18%), by 1.12 eV at most, and only a higher one for 25. It found one for 1 of the 2 that had none.", "In 14 random cases with no spin in the narrower cells, VASP's r²SCAN+rVV10 gave the saddles' heights over their two ends within 0.008 eV of this program's on average (1.0% of their mean size), and 0.04 eV at worst."], "outcome": "The top is a saddle that was converged on DFT's forces, with a negative curvature along its mode. DFT relaxations from its two sides gave the structures before and after it. Those could stop at 0.05 eV/Å, so either may be a shelf and no true minimum.", "top_above_the_reactants_eV": {"covered": {"rev-vdW-DF2": 0.85, "r²SCAN+rVV10": 0.88, "optB88-vdW": 0.84, "RPBE": 1.11, "range": "0.27 eV, 29% of their mean size (0.04 eV without RPBE)"}, "clean": {"rev-vdW-DF2": 0.9, "r²SCAN+rVV10": 0.94, "optB88-vdW": 0.9, "RPBE": 1.15}}, "top_above_the_free_molecule_eV": {"covered": {"rev-vdW-DF2": -0.15, "r²SCAN+rVV10": -0.32, "optB88-vdW": -0.22, "RPBE": 0.86, "range": "1.18 eV, 305% of their mean size (0.17 eV without RPBE)", "signs": "differ, but only by RPBE's"}, "clean": {"rev-vdW-DF2": -0.1, "r²SCAN+rVV10": -0.26, "optB88-vdW": -0.12, "RPBE": 0.77}}, "top_above_the_products_eV": {"covered": {"rev-vdW-DF2": 1.2, "r²SCAN+rVV10": 1.24, "optB88-vdW": 1.17, "RPBE": 1.42, "range": "0.25 eV, 20% of their mean size (0.07 eV without RPBE)"}}, "reaction_energy_eV": {"covered": {"rev-vdW-DF2": -0.35, "r²SCAN+rVV10": -0.37, "optB88-vdW": -0.34, "RPBE": -0.3, "range": "0.07 eV, 21% of their mean size (0.03 eV without RPBE)", "signs": "agree"}}, "rise_of_the_top_from_the_clean_face_eV": {"rev-vdW-DF2": -0.05, "r²SCAN+rVV10": -0.06, "optB88-vdW": -0.09, "RPBE": 0.09, "range": "0.18 eV, of values near zero (0.04 eV without RPBE)", "signs": "differ, but only by RPBE's"}, "rates": {"about": "By transition-state theory, at kT/h over the highest in free energy of the top and the two sides, with no tunnelling, diffusion or count of equivalent paths. Where two fragments meet, a constant is per site, and is to be multiplied by both coverages. The adsorbate's atoms vibrate harmonically on a rigid slab, with imaginary modes and those under 50 cm⁻¹ raised to that, which understates the entropy of what is loosely bound. They leave out the layer's own vibrations and the entropy of its arrangements.", "°C": [200, 300, 400], "forward": {"rev-vdW-DF2_zero_point_change_to_the_top_eV": -0.04, "rev-vdW-DF2_prefactor_over_the_top_at_300_°C_per_s": "4.9e+11", "log10_rate_constant_per_s": {"rev-vdW-DF2": [3.1, 4.6, 5.7], "r²SCAN+rVV10": [2.8, 4.3, 5.5], "optB88-vdW": [3.2, 4.7, 5.7], "RPBE": [0.2, 2.3, 3.7], "range": [3.0, 2.4, 2.0], "range_without_RPBE": [0.4, 0.4, 0.2]}}, "backward": {"rev-vdW-DF2_zero_point_change_to_the_top_eV": 0.02, "rev-vdW-DF2_prefactor_over_the_top_at_300_°C_per_s": "3.4e+12", "log10_rate_constant_per_s": {"rev-vdW-DF2": [-0.4, 1.8, 3.4], "r²SCAN+rVV10": [-0.9, 1.5, 3.1], "optB88-vdW": [-0.2, 2.1, 3.6], "RPBE": [-2.7, -0.1, 1.8], "range": [2.5, 2.2, 1.8], "range_without_RPBE": [0.7, 0.6, 0.5]}}, "from_the_gas": {"about": "Of an ideal gas that is trapped at every collision, and then either leaves or takes this step, on 15 sites a nm². It assumes a free way to where the path begins, which may be a ready hole in the layer, so the real chance may be orders of magnitude lower.", "collisions_per_site_and_s_at_10_Pa": [12000.0, 11000.0, 10000.0], "log10_chance_per_collision_if_the_way_in_is_free": {"rev-vdW-DF2": [-3.0, -3.2, -3.3], "r²SCAN+rVV10": [-1.3, -1.8, -2.1], "optB88-vdW": [-2.3, -2.7, -2.9], "RPBE": [-13.8, -12.1, -10.9], "range": [12.5, 10.3, 8.8], "range_without_RPBE": [1.7, 1.4, 1.2]}}}, "in_rev-vdW-DF2": {"apart": {"HCOOH*": "O to 1 Rh", "CHOH*": "C to 2 Rh", "O*": "O to 2 Rh"}, "along_the_path": {"before": {"eV_against_the_top_on_the_structures_mesh": -0.64, "parting_O1–C2_Å": 1.39, "bonded": "O to 2 Rh; C to 1 Rh"}, "top": {"eV_against_the_top_on_the_structures_mesh": 0.0, "parting_O1–C2_Å": 2.04, "bonded": "O to 2 Rh; C to 1 Rh"}, "after": {"eV_against_the_top_on_the_structures_mesh": -0.49, "parting_O1–C2_Å": 3.06, "bonded": "O to 2 Rh; C to 1 Rh"}}, "at_the_top": {"bonds_to_the_slab_Å": {"O1–Rh(s)": [1.96, 1.98], "C2–Rh(s)": [1.95]}, "own_bonds_Å": {"C2–H3": 1.1, "C2–O4": 1.32, "O4–H5": 1.0}, "bader_charge_e": -0.61, "bader_charges_e": {"O1": -0.76, "C2": 0.64, "H3": 0.07, "O4": -1.09, "H5": 0.54}, "work_function_eV": {"the_layer_alone": 3.95, "with_it": 4.08}, "wavenumbers_cm-1": "333i 100 133 254 298 377 484 533 594 920 1153 1207 1354 3021 3160", "to_the_nearest_spectators_Å": ["O1–H(l) 2.72", "H3–C(l) 2.72", "O4–H(l) 3.00"], "structure_Å": "O1 0.00 0.00 1.42; C2 -2.00 -0.40 1.29; H3 -1.83 -1.30 1.89; O4 -2.62 0.52 2.01; H5 -2.84 1.28 1.40; Rh(s) 0.05 1.37 0.01; Rh(s) 0.58 -1.25 0.00; Rh(s) -1.90 -0.41 -0.66; H(l) 1.29 -1.83 2.96; C(l) -3.45 -3.36 2.66; H(l) -5.57 0.27 2.55"}}, "notes": ["Some of the clean face's values are from a cell of another width."], "doubts": ["The barrier to getting through the layer from the gas has no estimate here, and may be what limits this step."], "run_times": ["a search for a fragment's layers with the learned potential PET-MAD (280 atoms): 9,642 s on 16 vCPUs (AMD EPYC).", "anneals by molecular dynamics, and relaxations with a learned potential, and not DFT (168 atoms): 119 s on one shared H100.", "relaxations with a learned potential, and not DFT (168 atoms): 2 s on one shared H100.", "rev-vdW-DF2 relaxation of a slab in our DFT code, 4 runs (168 atoms): 383 to 603 s each on 16 vCPUs (AMD EPYC).", "rev-vdW-DF2 single point on a slab in our DFT code, with a search for lower electronic states, 4 runs (168 to 173 atoms): 90 to 859 s each on 16 vCPUs (AMD EPYC).", "a search for a fragment's poses with the learned potential PET-MAD (125 atoms): 779 s on 16 vCPUs (AMD EPYC).", "a search for a step's saddles with the learned potential PET-MAD, 2 runs (125 to 173 atoms): 876 to 2,374 s each on 16 vCPUs (AMD EPYC).", "a search for a fragment's poses among spectators with the learned potential PET-MAD (173 atoms): 971 s on 16 vCPUs (AMD EPYC).", "rev-vdW-DF2 search for a saddle and its ends in our DFT code, with the learned potential PET-MAD choosing the steps (173 atoms): 3,109 s on 16 vCPUs (Intel Xeon).", "r²SCAN+rVV10 single point on a slab in our DFT code, with a search for lower electronic states, 2 runs (168 to 173 atoms): 239 to 410 s each on 16 vCPUs (AMD EPYC, Intel Xeon).", "optB88-vdW single point on a slab in our DFT code, with a search for lower electronic states, 2 runs (168 to 173 atoms): 116 to 128 s each on 16 vCPUs (AMD EPYC, Intel Xeon).", "RPBE single point on a slab in our DFT code, with a search for lower electronic states, 2 runs (168 to 173 atoms): 96 to 163 s each on 16 vCPUs (AMD EPYC, Intel Xeon).", "rev-vdW-DF2 force constants of an adsorbate by finite differences in our DFT code (173 atoms): 3,277 s on 16 vCPUs (Intel Xeon)."]}